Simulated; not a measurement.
{"fragment": "PF", "formula": "PF", "face": "NiSi(010)", "about": "Part of a network of reactions for the thermal atomic layer deposition of NiSi on itself. The slab was cut from the crystal at rev-vdW-DF2's lattice (a = 5.156, b = 3.364, c = 5.600 Å), and is 6.7 Å thick, with its lowest 40% of atoms held and Ni and Si outermost. In rev-vdW-DF2 its surface energy is 16% above that of the lowest face that was tried, (111), at chemical potentials midway between those of the film's equilibria with its two neighbouring solids. In rev-vdW-DF2's tests of this slab with Cl, CO and an adatom, a finer k-mesh than the energies' moved an energy of adsorption by up to 0.01 eV (0.9%), a wider cell (where the site was the same) by 0.05 eV (3.9%), and more held layers by 0.03 eV (2.3%), where the percentages are of those energies' mean size. Large adsorbates in the wide cell also shift the top atoms sideways, by up to 0.5 Å, which those tests don't cover. ", "method": "Plane-wave PAW DFT. rev-vdW-DF2 made the structures and vibrations, from starts that learned potentials proposed, and r²SCAN+rVV10, optB88-vdW and RPBE are single points on those structures. optB88-vdW is close kin to rev-vdW-DF2, so their agreement shows little, and RPBE has no dispersion, so it binds large fragments too weakly. A star marks what is adsorbed. Each fragment is alone in its cell on a clean face, where a film that grows is crowded and rough. Energies are electronic, with no zero-point energy unless they say so. The slab is Ni40Si40, with its lowest 32 atoms held, in a cell of 1.16 nm² by 22.5 Å, with a dipole correction. Its k-mesh is 2×2 shifted for structures and 3×3 shifted for energies, which are extrapolated from a Gaussian smearing of 0.2 eV. Each energy had a search for lower electronic states. rev-vdW-DF2's also tested for a magnet, and the other methods have spin only where it found one. Free molecules and solids were relaxed in rev-vdW-DF2 too, in cells and meshes of their own, and each method has one cutoff for them and the slab. Atoms count as bonded within 1.22 times the sum of their covalent radii plus 0.1 Å, and hollows of different stacking aren't told apart. Wavenumbers are with the slab held still, so by the reduced mass the stretch of a bond to one of its atoms is too low, by up to about half where that atom is much the lighter.", "search": "The learned potential PET-MAD relaxed 40 starts, which were made by docking it at random sites. It then tried 16 changes to the lowest. Another learned potential relaxed 48 more starts. DFT relaxed 3 of the proposed structures.", "known_errors": ["Against 9 binding energies of H, O and small molecules on Ru, Rh and Ir, derived from measurements, the mean absolute error was 0.33 eV (29% of the mean size) in rev-vdW-DF2, 0.49 (43%) in r²SCAN+rVV10, 0.33 (29%) in optB88-vdW and 0.29 (25%) in RPBE. In rev-vdW-DF2, all of them were too strong. RPBE's error is mostly that of NH₃ and two alkanes, which it binds too weakly or not at all. In rev-vdW-DF2, 7 differences between them of over 0.2 eV (0.61 on average) were 25% off, and 100% had the right sign. So rev-vdW-DF2 missed our pass mark (0.2 eV and 25%, with differences under 50% off and 85% right in sign). Trends between faces are barely tested. No measured case had a halogen, a precursor or a large ligand, or was on Mo or a compound.", "A random 75 early fragments were searched again, about three times as hard and from another seed. In rev-vdW-DF2 that found a state over 0.1 eV lower (3% of a mean formation energy) in 6 of them, by at most 0.8 eV. The larger ones among them had had about 50 to 65 starts on PET-MAD, where later ones have 112."], "first_starts_that_became_something_else_on_PET-MAD": {"F* + P*": 14}, "formation_energy_eV": {"reaction": "HF(g) + PH3(g) → PF* + 2 H2(g)", "rev-vdW-DF2": -1.65, "r²SCAN+rVV10": -1.86, "optB88-vdW": -1.63, "RPBE": -1.12, "range": "0.74 eV, 47% of their mean size (0.23 eV without RPBE)", "signs": "agree"}, "in_rev-vdW-DF2": {"bonded": "P to 1 Ni and 2 Si", "bonds_to_the_slab_Å": {"P2–Si(s)": [2.22, 2.26], "P2–Ni(s)": [2.23]}, "own_bonds_Å": {"F1–P2": 1.63}, "bader_charge_e": -0.92, "bader_charges_e": {"F1": -0.79, "P2": -0.13}, "work_function_eV": {"clean": 5.01, "with_it": 5.23}, "d_band_centre_of_the_bonded_atoms_when_clean_eV": -1.77, "largest_move_of_a_slab_atom_Å": 0.13, "wavenumbers_cm-1": "89 117 209 270 373 735", "poses_and_their_eV_above_it_on_the_structures_mesh": [["P to 1 Ni and 2 Si", 0.0], ["P to 1 Ni and 2 Si", 0.21], ["P to 2 Ni and 1 Si", 0.31]], "structure_Å": "F1 0.00 0.00 2.90; P2 0.16 0.08 1.28; Si(s) 0.48 -1.75 0.07; Si(s) -1.54 0.92 0.05; Ni(s) 2.01 0.08 0.03"}, "run_times": ["a search for a fragment's poses with the learned potential PET-MAD (82 atoms): 176 s on 16 vCPUs (AMD EPYC).", "relaxations with a learned potential, and not DFT (82 atoms): 10 s on one shared H100.", "rev-vdW-DF2 relaxation of a slab, 4 runs (80 to 82 atoms): 40 to 138 s each on 16 vCPUs (Intel Xeon).", "rev-vdW-DF2 single point on a slab, with a search for lower electronic states, 3 runs (80 to 82 atoms): 25 to 390 s each on 16 vCPUs (AMD EPYC, Intel Xeon).", "r²SCAN+rVV10 single point on a slab, with a search for lower electronic states, 2 runs (80 to 82 atoms): 243 to 408 s each on 16 vCPUs (Intel Xeon).", "optB88-vdW single point on a slab, with a search for lower electronic states, 2 runs (80 to 82 atoms): 46 to 48 s each on 16 vCPUs (Intel Xeon).", "RPBE single point on a slab, with a search for lower electronic states, 2 runs (80 to 82 atoms): 28 to 35 s each on 16 vCPUs (AMD EPYC).", "rev-vdW-DF2 force constants of an adsorbate by finite differences in the DFT code (82 atoms): 312 s on 16 vCPUs (Intel Xeon)."]}